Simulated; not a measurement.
{"material": "amorphous Hf₅₅Zr₄₅ oxide", "nominal_atomic_percent": {"Hf": 18.33, "O": 66.67, "Zr": 15.0}, "how_its_cells_were_made": "The learned potential PET-MAD-S 1.6 cooled 6 melts of about 100 atoms (starting temperature 4200 to 4400 K) at 93 to 98 K/ps, with its pressure corrected to DFT's, to 45% of their starting temperature, and then to 300 K in a few ps. VASP, in r²SCAN+rVV10 without spin, then relaxed each glass's atoms and volume at 0 K. Springs kept the hot anions from pairing. So fast a quench leaves more disorder than a real glass has, and the composition may really crystallise or unmix.", "cells": 6, "density": {"method": "The volume that VASP's r²SCAN+rVV10 gave after the learned potential's quench.", "known_error": "It was 4% from the measured density (root mean square) in 45 oxide glasses and dense films.", "g_per_cm3": 7.59}, "thermal_conductivity": {"method": "Calculated by the harmonic theory of Allen and Feldman, in r²SCAN+rVV10 without spin, by our plane-wave PAW DFT code. That relaxed each cell's atoms again at its volume, to 0.003 eV/Å, and found its force constants by perturbation theory, at 500 eV and Γ. They were interpolated to 4×4×4 wavevectors, with the long-ranged forces of the Born charges. A mode's diffusivity sums its couplings to the others by the heat flux, and we gave that sum's delta function a Gaussian's standard deviation of 1.1 to 1.2 meV, which is four spacings of the lower half of the modes. The modes have Bose–Einstein statistics, and the structure is frozen at every temperature. Anharmonicity, the long free paths of sound waves, any electrons' heat and a film's interfaces are left out.", "known_error": "It usually reads low, and it failed its check on films. For about 55 bulk oxide glasses at room temperature, it gave a median 0.8 of the measured value, and 0.65 to 1.1 for eight in ten. About a quarter of those were measured as diffusivities, which we multiplied by our own heat capacities. For 19 oxide and nitride films the median was 0.8 too, but that range was 0.5 to 1.6, and it predicted the changes between one laboratory's films no better than assuming none. In–Zn and In–Ga–Zn oxides read 0.45 to 0.75, and no oxide of Hf or Zr could be checked. Other temperatures are nearly unchecked, and the cold values can be much lower still, as Si₃N₄'s was at 100 K.", "numerical_tests": "In tests on three to fourteen oxide cells each, other k-points, a higher cutoff or HSE06 moved the value at 300 K by under 2%. Twice the atoms moved Al₂O₃'s by 2%, and SiO₂'s by −1 ± 8%. VASP's force constants, with our own sum, agreed within 3% in two cells.", "cautions": ["Some of these results are doubtful; see the notes after them."], "at_300_k_w_per_m_k": 0.88, "its_standard_error_over_the_cells": 0.01, "by_cell_at_300_k_w_per_m_k": {"1": 0.862, "2": 0.891, "3": 0.895, "4": 0.817, "5": 0.914, "6": 0.902}, "thermal_diffusivity_at_300_k_mm2_per_s": 0.35, "by_temperature_w_per_m_k": {"100 K": 0.421, "150 K": 0.593, "200 K": 0.722, "250 K": 0.815, "300 K": 0.88, "400 K": 0.961, "500 K": 1.01, "600 K": 1.03}, "notes_on_the_results": {"cautions": ["In cell 4, some interpolated modes away from Γ are imaginary, and are left out."]}}, "minimum_thermal_conductivity": {"method": "Cahill and Pohl's formula, for comparison, with the speeds of sound from Voigt's averages of VASP's r²SCAN+rVV10 elastic constants. For those a learned potential proposed how the ions follow a strain.", "known_error": "For about 75 oxides and nitrides, the value at 300 K was a median 1.0 times the measured one, and 0.7 to 1.6 for eight in ten. Such cells' Young's moduli average about a fifth under the measured ones, so the speeds are probably a tenth low.", "longitudinal_and_transverse_speeds_km_per_s": [5.19, 2.71], "at_300_k_w_per_m_k": 0.97, "at_high_temperature_w_per_m_k": 1.1}, "thermodynamics": {"method": "Our harmonic sums over the same r²SCAN+rVV10 modes of our DFT code, at constant volume.", "known_error": "They weren't checked against measurements. They leave out anharmonicity, expansion, the glass transition and the configurational entropy.", "heat_capacity_j_per_g_k": {"100 K": 0.134, "150 K": 0.204, "200 K": 0.26, "250 K": 0.301, "300 K": 0.331, "400 K": 0.369, "500 K": 0.391, "600 K": 0.403}, "vibrational_entropy_at_300_k_j_per_k_and_mole_of_atoms": 19.6, "zero_point_energy_mev_per_atom": 67.8}, "vibrations": {"method": "Our sums over the same harmonic r²SCAN+rVV10 modes and Allen–Feldman diffusivities of our DFT code, with the cells pooled. A participation ratio is 1 where all atoms share a mode's energy equally.", "known_error": "They weren't checked against measurements. In four cells of various glasses, VASP's wavenumbers agreed within about 5 cm⁻¹ (root mean square). So small a cell describes the lowest band poorly, and overstates a localised mode's participation ratio.", "columns": ["per cent of the modes", "their mean diffusivity in mm²/s", "per cent of the conductivity at 300 K", "their mean participation ratio at Γ", "per cent of the infrared intensity at Γ, by the Born charges of every cell"], "by_wavenumber_per_cm": {"0 to 50": [1.5, 0.992, 5.5, 0.15, 0.1], "50 to 100": [6.8, 0.503, 12.8, 0.22, 0.7], "100 to 150": [9.5, 0.405, 14.1, 0.26, 1.4], "150 to 200": [8.8, 0.381, 12.0, 0.34, 3.3], "200 to 250": [8.7, 0.306, 9.1, 0.38, 6.7], "250 to 300": [8.1, 0.282, 7.4, 0.4, 11.2], "300 to 350": [7.4, 0.306, 7.0, 0.39, 16.6], "350 to 400": [7.3, 0.33, 7.0, 0.38, 16.0], "400 to 450": [7.2, 0.33, 6.4, 0.37, 12.7], "450 to 500": [7.2, 0.314, 5.6, 0.34, 9.9], "500 to 550": [6.8, 0.289, 4.5, 0.31, 7.2], "550 to 600": [5.8, 0.268, 3.2, 0.29, 6.3], "600 to 650": [3.8, 0.245, 1.7, 0.27, 3.1], "650 to 700": [3.3, 0.27, 1.5, 0.29, 1.1], "700 to 750": [3.7, 0.245, 1.4, 0.24, 1.4], "750 to 800": [2.7, 0.17, 0.6, 0.16, 1.3], "800 to 850": [1.1, 0.089, 0.1, 0.06, 0.8], "850 to 900": [0.1, 0.13, 0.0, 0.02, 0.2]}}, "dielectric_response": {"method": "Perturbation theory in r²SCAN+rVV10 by our DFT code, on a shifted 2×2×2 mesh, with the ions' part from the harmonic modes at Γ. One soft mode can dominate that part in a cell, so these are medians over every cell.", "known_error": "These weren't themselves checked against measurements. In 356 oxide cells both constants were a median 2% above those of a method in VASP, whose static constant erred by about 25% against measured oxides. That one was 1.6 to 1.8 times too high for five of nine films with much La or Zr, and only 0.4 to 0.6 of the four highest measured constants, those of Nb₂O₅, SrTa₂O₆, LaLuO₃ and a bismuth borate.", "electronic_dielectric_constant": 4.53, "static_dielectric_constant": 21.2, "mean_born_charges_e": {"Hf": 5.05, "O": -2.54, "Zr": 5.15}}, "run_times": ["r²SCAN+rVV10 relaxation, perturbation theory with a field and Allen–Feldman sums in our DFT code, 6 runs (99 to 102 atoms): 628 to 834 s each on 16 vCPUs (AMD EPYC)."]}